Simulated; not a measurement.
{"formula": "PuCl3", "space_group": "R-3", "property": "orbital make-up of the electronic states", "method": {"name": "r²SCAN+rVV10, with Löwdin's projections of the states", "program": "our DFT code", "known_error": "In our tests on 61 crystals, our DFT code and VASP agreed within 0.05 eV on a centre and 1 point on a share nine times in ten, but another choice of orbitals often changes a share by 10 to 60% of itself, and typically moves a centre by 0.1 eV, or by 0.3 for an early metal's d and 0.7 for a metal's p."}, "notes": ["Our DFT code projects the states on free atoms' orbitals, made orthogonal by Löwdin's method, and our own script averages over energy, so counts and shares are approximate.", "A shell's centre is the mean energy of the middle 80% of its filled states, over all its element's atoms, and its marks are the means around their 10% and 90% points. Its count includes its share of the bonds, so a formally empty shell has one too.", "Energies are from the valence-band top, and states are counted down to −12 eV, or −17 for Pu 6d and Cl 3p. A shell may have gaps between its marks, so its centre is a mean and needn't be a level. Weight in a distant band can pull a mark far out, and the centre too.", "In reality the 5f states of Pu are much changed by spin–orbit coupling and by correlation, which are left out, so their figures are only a rough guide.", "The shares of the highest filled and the lowest empty state are means over any states that are degenerate with them. Those within 0.3 eV can differ, since a flatter band nearby can outweigh that state.", "The rest of the states lies in shells that aren't named, such as most elements' outer s, or in no orbital, as between the atoms. Most metals' empty p shells aren't projected on, so their neighbours' counts and shares take in part of that weight.", "The d shell of Pu is wide enough to take in part of the neighbours' states, so its weight in the filled states can be too high.", "The remaining notes are on the crystal's structure and ground state.", "A partly filled 5f shell has several states in r²SCAN, and a calculation can end in one that is up to 0.1 eV per atom above the lowest, with another gap and another ranking of the magnetic orders.", "r²SCAN puts the filled 5f levels of plutonium too high and the empty ones too low, so the real gap may be much wider than r²SCAN's, as it was by 1.5 to 2 eV in our tests of three dioxides.", "With spin–orbit coupling a gap in r²SCAN+rVV10 is usually too narrow, so it needn't be nearer the real one than the gap without.", "r²SCAN+rVV10 can choose the wrong magnetic order, or give one to a crystal that really has none."], "caution": "The crystal's structure or ground state is in some doubt; see the notes after the results.", "values": {"filled_shells": {"Pu 6d": {"electrons_per_atom": 1.7, "centre_eV": null, "lower_mark_eV": null, "upper_mark_eV": -3.2}, "Pu 5f": {"electrons_per_atom": 5.3, "centre_eV": -0.57, "lower_mark_eV": -2.3, "upper_mark_eV": 0.0}, "Cl 3p": {"electrons_per_atom": 5.3, "centre_eV": -3.48, "lower_mark_eV": -4.5, "upper_mark_eV": -2.7}}, "shares_within_0.3_eV_of_the_valence_band_top_percent": {"Pu 5f": 95, "Cl 3p": 4, "the rest": 1}, "shares_within_0.3_eV_of_the_conduction_band_bottom_percent": {"Pu 5f": 91, "Cl 3p": 7, "Pu 6d": 1, "the rest": 1}, "shares_of_the_highest_filled_state_percent": {"Pu 5f": 99, "Cl 3p": 1}, "shares_of_the_lowest_empty_state_percent": {"Pu 5f": 93, "Cl 3p": 3, "Pu 6d": 3, "the rest": 1}}, "structure": {"cell": {"a": 7.135, "c": 17.436}, "sites": [["Pu", "6c", 0, 0, 0.1674], ["Cl", "18f", 0.0009, 0.3553, 0.5833]], "relaxed_in": "r²SCAN+rVV10", "starting_structure": "a calculated one from the Alexandria database"}, "ground_state": {"method": "r²SCAN+rVV10", "program": "our DFT code", "energy_above_hull_meV_per_atom": 104, "magnetic_order": "antiferromagnetic"}, "notes_on_the_results": {"notes": ["Part of Pu 6d lies far down, among the s bands, which pull its lower mark down to −15.7 eV, and can pull its centre too, which comes out at −6.28 eV, so neither is given as a value.", "The remaining notes are on the crystal's structure and ground state.", "The crystal lies 104 meV per atom above another structure of this formula, a measured one (COD 1536863) in space group P6_3/m.", "The ground state's moments on plutonium are the spins alone, without the orbital moments that spin–orbit coupling brings. The real moments on plutonium, and their order, may be quite different, or they may vanish.", "In its magnetic order, a distortion strains the crystal by up to 0.7% and shifts atoms by up to 0.08 Å, which is averaged out in the structure that is given."]}, "run_times": {"this_property": ["Our DFT code, r²SCAN+rVV10 single point with density of states (16 atoms, 48 k-points, 384-point k-mesh for the density of states, spin-polarised): 3.0 min on 16 vCPUs (Intel Xeon)."]}}